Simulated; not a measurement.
{"formula": "Cu3PS4", "space_group": "Pmn2_1", "property": "point defect", "of": {"defect": "N on S's site", "site": ["S", "2a", 0, 0.1355, 0.6231]}, "method": {"name": "HSE06 supercell at one k-point, with the atoms held where r²SCAN left them after a search in PBEsol, and corrected for its size", "program": "VASP 6.6.1, with our DFT code for the band gap and the permittivities, and pydefect 0.10.1 for the correction", "known_error": "Only two deep acceptors' levels were checked, which were 0.06 and 0.13 eV deeper than measured."}, "notes": ["Only the nearest neighbours are listed, so longer bonds may be left out.", "The remaining notes are on the crystal's structure and ground state.", "r²SCAN puts Cu's and Ag's filled d levels too high, so such a compound's gap is typically 0.6 to 1.1 eV too narrow, and can close."], "caution": "Some of these results are doubtful; see the notes after them.", "values": {"host_band_gap_eV": 2.24, "stable_charges": [0, -1], "transition_levels": [{"charges": "0/-1", "above_valence_band_eV": null, "below_conduction_band_eV": null}]}, "structure": {"cell": {"a": 7.22, "b": 6.291, "c": 6.038}, "sites": [["Cu", "2a", 0, 0.1514, 0], ["Cu", "4b", 0.2471, 0.3248, 0.4924], ["P", "2a", 0, 0.8256, 0.5027], ["S", "2a", 0, 0.1355, 0.6231], ["S", "2a", 0, 0.8213, 0.158], ["S", "4b", 0.2372, 0.668, 0.6183]], "relaxed_in": "r²SCAN", "starting_structure": "a measured one from the Crystallography Open Database"}, "ground_state": {"method": "r²SCAN", "program": "our DFT code", "energy_above_hull_meV_per_atom": 0, "magnetic_order": "none"}, "notes_on_the_results": {"notes": ["Charges from +1 to −1 were calculated, in a supercell of 64 atoms whose images lie 11.3 Å apart. There, at one mean-value k-point, away from Γ, VASP relaxed eight defect structures with PBEsol, and then, with r²SCAN, the best at each charge that the defect held. A relaxation stops, often at its first step in the second functional, once it is predicted to gain under 4 meV more in the first or 8 meV in the second, and that gain is counted. One that runs out of steps may have up to 50 meV left. The size correction (after Kumagai and Oba) uses a static permittivity of 9.6 to 10.2 by axis. Of three sites it is on the one that is lowest at a charge of −1, by 0.03 and 0.13 eV in PBEsol. Its other charges were started only there, and on another site its levels may differ.", "VASP then ran HSE06 on two of the defect's structures and on the perfect cell, with the atoms held. Those are the states that were stable in r²SCAN or might become so, and the hybrid hasn't tested any other charge. The valence-band top is the perfect cell's highest level, moved by r²SCAN's step from its k-point to the true top, and the gap of 2.2 eV is HSE06's by our DFT code.", "A carrier that is widely spread in r²SCAN isn't shown to be localised in the hybrid. In so small a cell its exchange with itself and the size correction then make its level too deep, so that isn't settled. In our tests such acceptors came out 0.15 to 0.35 eV deeper than measured.", "As the Fermi level rises through the gap, the defect's charge goes from 0 to −1. (0/−1) isn't settled, and came out 0.40 eV above the valence-band top and 1.84 eV below the conduction-band bottom. No positive state was found to be stable in the gap.", "Counting from the valence-band top, the study from r²SCAN's energies, in the same gap, has (0/−1) at 0.13 eV.", "At a charge of −1, it has 1 P at 1.58 Å and 3 Cu at 2.01 Å, where S had 1 P at 2.08 Å and 3 Cu at 2.28 Å. At a charge of 0, with one unpaired electron and 60% of the atoms' spin on two Cu and one N, it has 1 P at 1.60 Å and 3 Cu at 1.97 to 2.01 Å, where S had 1 P at 2.08 Å and 3 Cu at 2.28 Å, and lies 0.3 Å off the site.", "At a charge of −1, HSE06 leaves a force of 0.7 eV/Å, net of any in the perfect cell, on an atom, so that state might gain up to some tenths of an eV by relaxing."]}, "run_times": {"this_property": ["Our DFT code, r²SCAN single point (16 atoms, 36 k-points): 8 s on 4 vCPUs (AMD EPYC).", "Our DFT code, HSE06 single point with band energies (16 atoms, 54 k-points, bands at 3 k-points): 85 s on 16 vCPUs (AMD EPYC).", "Our DFT code, r²SCAN single point with band energies (16 atoms, 64 k-points, bands at 4 k-points): 13 s on 4 vCPUs (AMD EPYC).", "Our DFT code, r²SCAN DFPT Γ-point phonons, permittivity and Born charges with their ground state (16 atoms, 96 k-points, further k-points of its own for the field's response): 80 s on 16 vCPUs (AMD EPYC).", "pydefect, finite-size charge corrections, 8 runs: 2 to 3 s each on 4 vCPUs, summing to 17 s.", "Its runs, timed or not, include those on the perfect crystal, and the semilocal search for the defect's structures."]}}